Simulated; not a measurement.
{"formula": "NiPd2Ag", "space_group": "P4/mmm", "property": "relaxed structure and formation energy", "method": {"name": "r²SCAN", "program": "dft", "known_error": "On magnetic metals in our tests, it missed measured formation enthalpies by 0.08 eV per atom and volumes by 2% on average. Its competing phases and elements may have used any of our builds. Put on one zero, their energies agreed within 0.13 meV per atom in nine of ten, but about one magnetic run in fifty ended in another state."}, "notes": ["A learned potential took the relaxation's first steps, and DFT finished it. No distortion of lower symmetry was looked for, except any that an order of spins or orbitals brings, so the crystal may be unstable against one.", "The hull is built from a list of measured and predicted phases of these elements, in the same method. Most of those were relaxed by a learned potential and then loosely by DFT, which in a few left the potential's cell as it was.", "In our tests the cohesive energies of 22 transition metals missed by 0.4 eV per atom on average, and a compound carries its elements' errors in proportion.", "The states at the Fermi level are averaged over about 0.1 eV.", "The formation energy is relative to ferromagnetic fcc Ni, fcc Pd (ferromagnetic in r²SCAN, unlike the real metal; the moments lower that metal by about 10 meV per Pd atom) and fcc Ag.", "Our list of phases has no other structure of this formula, so none was compared.", "r²SCAN can give a metal moments that are too large, or that the real one lacks, and can choose the wrong order."], "caution": "Some of these results are doubtful; see the notes after them.", "values": {"formation_energy_eV_per_atom": -0.018, "energy_above_hull_meV_per_atom": 28, "cohesive_energy_eV_per_atom": 3.95, "band_gap_eV": 0.0, "states_at_fermi_level_per_eV_per_atom": 0.61, "unenhanced_sommerfeld_coefficient_mJ_per_K2_per_mol_of_atoms": 1.43, "density_g_per_cm3": 10.86, "volume_Å3_per_atom": 14.5, "magnetic_order": "antiferromagnetic", "kind_of_order_is_decided_in_this_method": false, "net_moment_μB_per_formula_unit": 0.0, "dimensions_of_bonding": 3, "is_polar": false, "nearest_neighbours_Å": {"Ni–Pd": 2.57, "Ag–Ag": 2.8}, "neighbours": {"Ni": "8 Pd at 2.57 Å and 4 Ni at 2.80 Å [cuboctahedron]", "Pd": "4 Ni at 2.57 Å, 4 Pd at 2.80 Å and 4 Ag at 2.86 Å", "Ag": "4 Ag at 2.80 Å and 8 Pd at 2.86 Å [cuboctahedron]"}, "shortest_distances_of_other_pairs_Å": {"Ni–Ag": 3.69}, "lowest_mixture_of_other_formulas": [{"formula": "PdAg", "space_group": "R-3m", "share_of_atoms": 0.5, "formation_energy_eV_per_atom": -0.076, "structure_is_from": "the Materials Project"}, {"formula": "NiPd3", "space_group": "P4/mmm", "share_of_atoms": 0.333, "formation_energy_eV_per_atom": -0.023, "structure_is_by_analogy": true}, {"formula": "Ni", "share_of_atoms": 0.167}], "energy_above_that_mixture_meV_per_atom": 28}, "structure": {"cell": {"a": 2.803, "c": 7.379}, "sites": [["Ni", "1a", 0, 0, 0], ["Pd", "2h", 0.5, 0.5, 0.2208], ["Ag", "1b", 0, 0, 0.5]], "relaxed_in": "r²SCAN", "before_relaxation": {"source": "a calculated one from the Alexandria database", "space_group": "P4/mmm", "cell": {"a": 2.816, "c": 7.562}, "sites": [["Ni", "1a", 0, 0, 0], ["Pd", "2h", 0.5, 0.5, 0.2219], ["Ag", "1b", 0, 0, 0.5]]}}, "notes_on_the_results": {"notes": ["The magnetic order is undecided, since the lowest states are too close to rank with confidence."]}, "run_times": {"relaxation_and_ground_state": ["The learned potential PET-OMat, first guess at the structure, which DFT may not use (4 atoms): 10 s on 4 vCPUs (AMD EPYC).", "r²SCAN single point, 10 runs: from 7 s (4 atoms, 144 k-points, spin-polarised) to 21 s (8 atoms, 400 k-points, spin-polarised, light settings) on 4 vCPUs (AMD EPYC), summing to 2.2 min.", "r²SCAN single point, 2 runs (spin-polarised): 18 s (8 atoms, 1,734 k-points) and 27 s (16 atoms, 250 k-points, light settings) on 16 vCPUs (AMD EPYC).", "r²SCAN relaxation (4 atoms, 845 k-points, spin-polarised, 5 steps): 18 s on 4 vCPUs (AMD EPYC).", "r²SCAN relaxation, 2 runs (spin-polarised): 21 s (4 atoms, 3,468 k-points, 5 steps) and 28 s (8 atoms, 1,734 k-points, 4 steps) on 16 vCPUs (AMD EPYC).", "r²SCAN single point (16 atoms, 192 k-points, spin-polarised, light settings): 20 s on 16 vCPUs (AMD EPYC).", "r²SCAN single point (8 atoms, 384 k-points, spin-polarised, light settings): 28 s on 4 vCPUs (AMD EPYC).", "r²SCAN single point with band energies (8 atoms, 1,734 k-points, bands at 198 k-points, spin-polarised): 22 s on 16 vCPUs (AMD EPYC).", "Together these used 49 vCPU-minutes."]}}